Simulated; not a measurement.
{"formula": "Li3In(PO4)2", "space_group": "C2/m", "property": "orbital make-up of the electronic states", "method": {"name": "r²SCAN, with Löwdin's projections of the states", "program": "our DFT code", "known_error": "In our tests on 61 crystals, our DFT code and VASP agreed within 0.05 eV on a centre and 1 point on a share nine times in ten, but another choice of orbitals often changes a share by 10 to 60% of itself, and typically moves a centre by 0.1 eV, or by 0.3 for an early metal's d and 0.7 for a metal's p."}, "notes": ["Our DFT code projects the states on free atoms' orbitals, made orthogonal by Löwdin's method, and our own script averages over energy, so counts and shares are approximate.", "A shell's centre is the mean energy of the middle 80% of its filled states, over all its element's atoms, and its marks are the means around their 10% and 90% points. Its count includes its share of the bonds, so a formally empty shell has one too.", "What a shell has below the lowest energy that is counted, as in the 2s bands of N, O and F, is left out, so its count can be short.", "Energies are from the valence-band top, and states are counted down to −12 eV, or −17 for In 5s. A shell may have gaps between its marks, so its centre is a mean and needn't be a level. Weight in a distant band can pull a mark far out, and the centre too.", "The shares of the highest filled and the lowest empty state are means over any states that are degenerate with them. Those within 0.3 eV can differ, since a flatter band nearby can outweigh that state.", "These states are calculated without spin–orbit coupling, which would split In 5p.", "The remaining notes are on the crystal's structure and ground state.", "The gap in r²SCAN is typically 20 to 30% too narrow, by our tests."], "caution": "Some of these results are doubtful; see the notes after them.", "values": {"filled_shells": {"In 5s": {"electrons_per_atom": 0.5, "centre_eV": -6.36, "lower_mark_eV": -8.5, "upper_mark_eV": -2.9}, "In 5p": {"electrons_per_atom": 0.8, "centre_eV": -4.94, "lower_mark_eV": -7.8, "upper_mark_eV": -2.3}, "P 3p": {"electrons_per_atom": 1.1, "centre_eV": -5.11, "lower_mark_eV": -6.3, "upper_mark_eV": -2.9}, "O 2p": {"electrons_per_atom": 5.1, "centre_eV": -2.84, "lower_mark_eV": -6.2, "upper_mark_eV": -0.7}}, "shares_within_0.3_eV_of_the_valence_band_top_percent": {"O 2p": 98, "P 3p": 1, "the rest": 2}, "shares_within_0.3_eV_of_the_conduction_band_bottom_percent": {"In 5s": 40, "O 2p": 13, "P 3p": 3, "the rest": 45}, "shares_of_the_highest_filled_state_percent": {"O 2p": 98, "the rest": 1}, "shares_of_the_lowest_empty_state_percent": {"In 5s": 38, "O 2p": 10, "P 3p": 3, "the rest": 50}}, "structure": {"cell": {"a": 8.306, "b": 5.509, "c": 6.204, "beta": 90.44}, "sites": [["Li", "2a", 0, 0, 0], ["Li", "4i", 0.3322, 0, 0.2172], ["In", "2c", 0, 0, 0.5], ["P", "4i", 0.3527, 0, 0.7401], ["O", "4i", 0.2417, 0, 0.9306], ["O", "4i", 0.2571, 0, 0.5254], ["O", "8j", 0.0316, 0.2759, 0.254]], "relaxed_in": "r²SCAN", "starting_structure": "a calculated one, made by putting other elements into a structure from the Materials Project or the Crystallography Open Database and relaxing it with the learned potential PET-OMat"}, "ground_state": {"method": "r²SCAN", "program": "our DFT code", "energy_above_hull_meV_per_atom": 19, "magnetic_order": "none"}, "notes_on_the_results": {"notes": ["The rest of the states lies in shells that aren't named, such as most elements' outer s, or in no orbital, as between the atoms. At the conduction-band bottom it is so large that the named shells are a poor description. Most metals' empty p shells aren't projected on, so their neighbours' counts and shares take in part of that weight."]}, "run_times": {"this_property": ["Our DFT code, r²SCAN single point with density of states (14 atoms, 144 k-points, 1,296-point k-mesh for the density of states): 28 s on 16 vCPUs (Intel Xeon)."]}}